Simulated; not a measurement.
{"formula": "MgAl2O4", "space_group": "Fd-3m", "property": "the thermal expansion, the Grüneisen parameter, and the volume and bulk modulus when warm", "method": {"name": "quasi-harmonic phonons, starting from the crystal as relaxed in r²SCAN", "program": "The DFT code; the learned potential PET-OMAD; the learned potential PET-MAD; the learned potential PET-OMat", "settings": {"functional": "PBEsol", "axes": false}, "run_in": "PBEsol", "by_quantity": ["bulk modulus: PBEsol, Reuss's bound at 300 K, on the crystal relaxed again in that", "Grüneisen parameter, linear thermal expansion: PBEsol, quasi-harmonic to first order, at 300 K, on the crystal relaxed again in that", "heat capacity: PBEsol, quasi-harmonic to first order, at constant pressure, with the electrons' part, if any, at 300 K, on the crystal relaxed again in that", "mean linear thermal expansion: PBEsol, quasi-harmonic to first order, on the crystal relaxed again in that"], "in_general": "Phonons at a few wavevectors are calculated with the crystal pulled and pushed, after relaxing it in the chosen functional. Grüneisen's relation gives the expansion, at the volume of 0 K. Further anharmonicity and magnetic disorder are left out. For 50 simple crystals at 300 K, PBEsol and r²SCAN were typically 5–10% off measurement, and one time in ten a quarter off (Adachi, 2009; Corruccini and Gniewek, 1961; others). The DFT code gives the forces and stresses. Our own scripts take the compliance and the phonons by finite differences, and sum over the modes. Learned potentials, on structures that they relaxed, usually guide the choice of wavevectors and swelling.", "caveats": ["Learned potentials only chose its wavevectors and screened its stability.", "This first-order formula was chosen here over the full quasi-harmonic one because it matched measured expansions better, and this crystal may have been among those compared."]}, "caution": "Some of these results are doubtful; see the notes after them.", "values": {"mean_linear_thermal_expansion_at_300_K_by_PBEsol_in_10⁻⁶/K": 6.1, "mean_linear_thermal_expansion_from_300_to_1000_K_by_PBEsol_in_10⁻⁶/K": 8.2, "mean_Grüneisen_parameter_at_300_K_by_PBEsol": 1.15, "thermal_pressure_coefficient_at_300_K_by_PBEsol_in_MPa/K": 3.35, "Reuss_bulk_modulus_at_300_K_by_PBEsol_in_GPa": "182.3 (and 189.8 at 0 K without vibrations)", "heat_capacity_at_constant_pressure_at_300_K_by_PBEsol_in_J/(K·mol_of_atoms)": 17.0, "volume_at_300_K_with_vibrations_by_PBEsol_in_Å³_per_atom": "9.63 (and 9.51 without them)", "mean_linear_thermal_expansion_at_300_K_in_the_full_quasi-harmonic_approximation_by_PBEsol_in_10⁻⁶/K": 6.2, "share_of_the_positive_part_of_the_expansion_at_300_K_that_modes_with_a_negative_Grüneisen_parameter_cancel_by_PBEsol_in_%": 3}, "structure": {"origin_choice": 2, "cell": {"a": 8.084}, "sites": [["Mg", "8a", 0.125, 0.125, 0.125], ["Al", "16d", 0.5, 0.5, 0.5], ["O", "32e", 0.2636, 0.2636, 0.2636]], "relaxed_in": "r²SCAN", "starting_structure": "a measured one from the Crystallography Open Database"}, "notes_on_the_results": {"notes": ["Thermal expansion, quasi-harmonic to first order, in the DFT code with PBEsol, after relaxing the crystal again in that method, to 9.51 Å³ per atom. The phonons are frozen waves at one special wavevector, in a supercell of 28 atoms, with the crystal pulled and pushed by up to 0.8%. The wavevectors were chosen by the learned potentials PET-OMAD and PET-MAD, which give 6.1 and 6.4 × 10⁻⁶/K for the mean coefficient, on structures that the potentials relaxed and DFT didn't. In our tests such a set typically missed a denser one's mean coefficient by 1%, and one time in ten by 4%.", "At 300 K the mean linear coefficient is 6.1 × 10⁻⁶/K. The mean coefficient is 0.7 at 100 K, 3.9 at 200 K, 7.3 at 400 K, 7.9 at 500 K, 8.6 at 700 K, 9.0 at 1000 K and 9.1 at 1300 K, and averages 8.2 from 300 to 1000 K. The modes and the stiffness are kept as at 0 K, so a real crystal's coefficient usually rises further when hot.", "At 300 K the coefficient is the mean Grüneisen parameter, 1.15, times the heat capacity, 2.92 J/(K cm³), over three times the bulk modulus, 183.7 GPa by Reuss's bound, all at the volume that zero-point motion gives at 0 K. The first two multiply to the thermal pressure coefficient, by which the pressure rises at fixed volume: 3.35 MPa/K. The full quasi-harmonic approximation, which lets the crystal soften as it swells and here, as a simplification, takes each frequency as a straight line in the strain, gives 6.2 × 10⁻⁶/K, and in insulators tends to overshoot.", "The lowest third of the modes, at 286 cm⁻¹ on average and with 36% of their kinetic energy on O, have a Grüneisen parameter of 0.73, and add 1.6 × 10⁻⁶/K to the mean coefficient. For the middle third (443 cm⁻¹, 57% on O) those are 1.53 and 2.8, and for the highest (639 cm⁻¹, 79% on O) 1.32 and 1.7. In our test, a finer set of wavevectors typically moved such a parameter by under 0.1, but by up to 0.4, and a frequency by up to 6%. Modes with a negative Grüneisen parameter cancel 3% of what the rest adds.", "Zero-point motion changes the static crystal's volume by +0.98%, and warming to 300 K by a further +0.23%, which makes 9.63 Å³ per atom. That takes the bulk modulus from the static crystal's 189.8 GPa to 182.3. The heat capacity at 300 K is 16.9 J/(K·mol of atoms) at constant volume, and 17.0 at constant pressure.", "The calculated modes' frequencies follow, in cm⁻¹ at the volume of 0 K, with each one's Grüneisen parameter under an even pressure in brackets. At X: 2 × 185 (−0.47), 2 × 215 (0.18), 2 × 287 (1.06), 2 × 304 (1.31), 2 × 313 (1.11), 2 × 330 (1.43), 2 × 371 (0.73), 2 × 378 (1.47), 2 × 413 (1.92), 2 × 415 (1.10), 2 × 426 (1.82), 2 × 477 (1.98), 2 × 477 (1.45), 2 × 513 (0.94), 2 × 520 (1.26), 2 × 619 (1.74), 2 × 621 (1.72), 2 × 634 (0.81), 2 × 639 (1.36), 2 × 683 (1.09), 2 × 760 (1.17).", "In DFT the crystal is stable at the wavevectors that were calculated, near the volume that zero-point motion gives it, and hasn't been tested elsewhere. It is stable throughout the zone in the learned potentials PET-OMAD, PET-MAD and PET-OMat, on structures that the potentials relaxed and DFT didn't. Left out are defects, melting and other changes of phase, and any anharmonicity beyond the modes' shift with strain."], "on_the_method": {"caveats": ["The wavevectors were chosen by the learned potentials PET-OMAD and PET-MAD, which give 6.1 and 6.4 × 10⁻⁶/K for the mean coefficient, on structures that the potentials relaxed and DFT didn't. In our tests such a set typically missed a denser one's mean coefficient by 1%, and one time in ten by 4%.", "For the middle third (443 cm⁻¹, 57% on O) those are 1.53 and 2.8, and for the highest (639 cm⁻¹, 79% on O) 1.32 and 1.7. In our test, a finer set of wavevectors typically moved such a parameter by under 0.1, but by up to 0.4, and a frequency by up to 6%."]}}, "run_times": {"this_calculation": ["PBEsol single point, 18 runs: from 1 s (14 atoms, 4×4×4 k-mesh) to 31 s (28 atoms, 36 k-points) on 4 vCPUs (Intel Xeon), summing to 2.4 min.", "PBEsol relaxation (14 atoms, 4×4×4 k-mesh, 4 steps): 3 s on 4 vCPUs (Intel Xeon).", "The learned potential PET-OMAD, relaxation, and quasi-harmonic phonons in supercells (14-atom unit cell): 60 s on 4 vCPUs (AMD EPYC).", "The learned potential PET-MAD, relaxation, and quasi-harmonic phonons in supercells (14-atom unit cell): 63 s on 4 vCPUs (AMD EPYC).", "The learned potential PET-OMat, relaxation, and quasi-harmonic phonons in supercells (14-atom unit cell): 62 s on 4 vCPUs (AMD EPYC).", "Together these used 22 vCPU-minutes."]}}